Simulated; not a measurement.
{"formula": "ZrRhSn", "space_group": "P-62c", "property": "dilute substitutional solute", "of": {"solute": "Mn"}, "method": {"name": "r²SCAN supercell, relaxed in a fixed cell and corrected for its strain", "program": "dft", "known_error": "In pure non-magnetic metals, plain r²SCAN missed 22 measured heats of solution by 0.13 eV on average and up to 0.5, 32 changes of volume by 0.6 Å³ and up to 3.8, with transition metals' the worst, and 18 bindings with a vacancy by 0.07 eV and up to 0.2, and all three heats at saturation were 0.3 to 0.7 eV too high; no compound was checked."}, "notes": ["One atom of Mn took the place of one of Sn or Zr or Rh in a supercell of 54 atoms that repeats every 10.4 Å, and the atoms were relaxed in the fixed cell. Each of four unlike sites was calculated.", "An element's sites are numbered in the order in which the structure lists them.", "The values leave out spin–orbit coupling."], "structure": {"cell": {"a": 7.352, "c": 7.299}, "sites": [["Zr", "6h", 0.0162, 0.4056, 0.25], ["Rh", "2b", 0, 0, 0.25], ["Rh", "4f", "1/3", "2/3", 0.5355], ["Sn", "6g", 0.7306, 0, 0]], "relaxed_in": "r²SCAN", "starting_structure": "a calculated one from the Materials Project"}, "values": {"replaces": "Sn", "heat_of_solution_from_its_element_eV": 0.26, "chemical_potential_of_the_replaced_atom_for_that_heat_from_its_element_eV": -0.77, "heat_of_solution_at_saturation_eV": 0.38, "change_of_volume_Å3_per_solute_atom": -3.2, "solute_moment_μB": 4.0}, "ground_state": {"method": "r²SCAN", "program": "dft", "energy_above_hull_meV_per_atom": 0, "magnetic_order": "none"}, "notes_on_the_results": {"notes": ["Its heat of solution on Sn is 0.26 eV, counted from antiferromagnetic δ-Mn (space group Im-3m, lower in r²SCAN than its usual form). That is for the growth of the host that favours the solute most, with a chemical potential, counted from the element at 0 K, of −0.77 eV for Sn, in equilibrium with solid ZrRh from the Materials Project. The heat would be 0.31 eV on Zr, 0.47 eV on Rh1 and 0.63 eV on Rh2, in the growth that favours each. So those differences needn't be site preferences. The Mn prefers the site of Sn to that of Rh1 by 0.34 eV where the host is grown poorest in Sn, the site of Zr to that of Rh1 by 0.45 eV where it is poorest in Zr, and the site of Rh1 to that of Zr by 0.15 eV where it is poorest in Rh. At saturation the heat on Sn is 0.38 eV, with chemical potentials, counted from the elements at 0 K, of −0.04 eV for Mn and −0.70 eV for Sn, in equilibrium with solid Zr₅Sn₄ from the Materials Project, solid Mn₃Rh from the Materials Project and solid ZrMnRh₂ from the Materials Project. The higher the heat at saturation, the less dissolves.", "With the Mn on Sn, relaxing moves the nearest atoms: 4 Rh by between 0.05 Å inwards and 0.05 Å outwards; 6 Zr by 0.06 Å inwards on average. The Mn ends 0.10 Å off the site, and as nearest neighbours has 4 Rh at 2.66 to 2.74 Å and 6 Zr at 3.03 to 3.16 Å. By the cell's stress and the host's bulk modulus, each atom of Mn would shrink the crystal by 3.2 Å³, or 17% of a mean atom's volume. The Mn has a moment of 4.04 μB. A real solute's may fluctuate or be screened, which this calculation can't show, and its size and heat depend on it. The cell has a net moment of 4.46 μB, along the solute's.", "On Zr the Mn would change the volume by −3.0 Å³, has a moment of 4.29 μB, and has 5 Rh at 2.91 to 2.99 Å and 6 Sn at 3.01 to 3.22 Å. On Rh1 it would change the volume by −0.1 Å³, has a moment of 2.74 μB, and has 6 Sn at 2.70 Å and 3 Zr at 2.92 Å. On Rh2 it would change the volume by +1.7 Å³, has a moment of 3.40 μB, and has 3 Sn at 2.71 Å, 6 Zr at 2.87 to 3.04 Å and 1 Rh at 3.03 Å.", "No site between the atoms was calculated. Each cell was relaxed again after the Mn had been pushed 0.3 Å off its place, so that no symmetry could hold it. That gained no more than 0.02 eV. A lower form may still have been missed. Zero-point motion and the entropy of vibrations are left out."]}, "run_times": {"this_property": ["Choice of a supercell: 2 s on 16 vCPUs (AMD EPYC).", "r²SCAN single point, 11 runs: from 61 s (54 atoms, 3×3×3 k-mesh, spin-polarised) to 12 min (54 atoms, 175 k-points, spin-polarised) on 16 vCPUs (AMD EPYC), summing to 42 min.", "r²SCAN relaxation in a fixed cell, 16 runs (54 atoms, 3×3×3 k-mesh): from 41 s (4 steps) to 5.4 min (spin-polarised, 6 steps) on 16 vCPUs (AMD EPYC), summing to 41 min.", "Together these used 22 vCPU-hours.", "Its runs, timed or not, include those on the perfect crystal, but not any shared ones behind its elements' energies and its competing phases."]}}